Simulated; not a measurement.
{"formula": "Ba3SrTi4O12", "space_group": "I4mm", "property": "vacancy", "of": {"defect": "Ti vacancy", "charge": 0}, "method": {"name": "r²SCAN supercell, relaxed in a fixed cell", "program": "dft", "known_error": "In 25 pure metals the vacancy's energy was 0.3 eV from the measured one on average and up to 1.1 eV off, and five vacancies other than O's in compounds with a gap were 0.2 to 1.1 eV too low; no alloy or metallic compound was checked, and of magnetic compounds only two oxides, whose O vacancies were 0.3 and 0.9 eV too high."}, "notes": ["Those differ slightly, which adds to the error of any difference between the runs, and can by itself fail a check.", "It is in a supercell of 80 atoms that repeats every 11.2 Å.", "In the compound the chemical potential of Ti is at most its element's, and wherever it is lower, the vacancy costs less by as much.", "Only the neutral defect was calculated, though in a crystal with a gap a charged one may cost less.", "The remaining notes are on the crystal's structure and ground state.", "The gap in r²SCAN is typically 20 to 30% too narrow, by our tests."], "caution": "Some of these results are doubtful; see the notes after them.", "values": {"formation_energy_with_its_atom_put_in_its_element_eV": 13.68, "the_same_with_no_atom_moved_eV": 17.2, "element_as": "ω-Ti (space group P6/mmm, lower in r²SCAN than its usual form)", "change_of_net_moment_muB": 2.0}, "structure": {"cell": {"a": 7.912, "c": 8.123}, "sites": [["Ba", "2a", 0, 0, 0], ["Ba", "4b", 0, 0.5, 0.0006], ["Sr", "2a", 0, 0, 0.5089], ["Ti", "8c", 0.2492, 0.2492, 0.2591], ["O", "8c", 0.2466, 0.2466, 0.4848], ["O", "8d", 0.2476, 0, 0.7399], ["O", "8d", 0.2492, 0, 0.2408]], "relaxed_in": "r²SCAN", "starting_structure": "an ordered model of a disordered alloy, made by putting other elements into a structure from the Materials Project or the Crystallography Open Database and relaxing it with the learned potential PET-OMat"}, "ground_state": {"method": "r²SCAN", "program": "dft", "energy_above_hull_meV_per_atom": 6, "magnetic_order": "none"}, "notes_on_the_results": {"notes": ["Relaxing moves the nearest atoms: 5 O by between 0.71 Å inwards and 0.38 Å outwards. The distances that shorten by 0.4 Å or more, to under 3.6 Å, are 1 O–Ti from 2.23 to 1.78 Å, 1 O–O from 2.79 to 1.23 Å and 2 O–O from 3.96 to 3.39 Å.", "The crystal's gap in r²SCAN is 2.24 eV, and the vacancy leaves 1.0 empty states in it, about 0.5 eV above the valence band, and 1.0 empty states about 0.2 eV above the valence band.", "Many real oxides, nitrides and halides trap a hole on one or two anions beside a cation's vacancy, and a functional without exact exchange tends to spread it. So such a vacancy's empty levels may lie much deeper in the gap, and nothing here shows that it is a shallow acceptor.", "The vacancy is set against the supercell relaxed without it, which lies 0.03 eV under the undistorted crystal. A learned potential (PET-OMat) gave DFT its first guess. It also pushed the atoms around this vacancy to look for other minima, and found nine low ones, of which DFT took the seven lowest. One of those led DFT to the form that counts. Such a search can miss a still lower one. Six further starting structures for DFT had a new bond or two between the vacancy's anions. Those gave no clearly lower form. Also relaxed: the same site from another pushed guess, 0.13 eV higher (its largest move is O's 1.32 Å and its shortest new contact is O–O at 1.23 Å); the same site from another pushed guess, 0.16 eV higher (its largest move is O's 1.62 Å, its shortest new contact is O–O at 1.46 Å and its highest filled level lies about 0.5 eV above the valence band); the same site from another pushed guess, 0.24 eV higher (its largest move is O's 1.20 Å and its shortest new contact is O–O at 1.24 Å); the same site from the undistorted crystal, 1.04 eV higher; the same site from a starting structure with bonded anions, 1.59 eV higher; the same site from a starting structure with bonded anions, 2.22 eV higher."]}, "run_times": {"this_property": ["The learned potential PET-OMat, relaxations of a supercell with a vacancy (79 atoms, 1 defect position): 1.7 min on 16 vCPUs (AMD EPYC).", "r²SCAN relaxation in a fixed cell, 25 runs (2×2×2 k-mesh): from 37 s (80 atoms, 6 steps) to 3.2 min (79 atoms, spin-polarised, 13 steps) on 16 vCPUs (AMD EPYC), summing to 41 min.", "r²SCAN single point, 39 runs: from 32 s (80 atoms, 16 k-points) to 2.9 min (79 atoms, 2×2×2 k-mesh, spin-polarised) on 16 vCPUs (AMD EPYC), summing to 45 min.", "r²SCAN single point, 2 runs (20 atoms): 7 s (32 k-points) and 15 s (4×4×4 k-mesh) on 4 vCPUs (AMD EPYC).", "r²SCAN single point, 8 runs (79 atoms, 2×2×2 k-mesh, spin-polarised): 86 s to 6.0 min each on 16 vCPUs (AMD EPYC), summing to 20 min.", "Together these used 29 vCPU-hours.", "Its runs, timed or not, include those on the perfect crystal, but not any shared ones behind its element's energy."]}}